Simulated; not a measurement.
{"step": "Co(Me-amd)* + H* → Co* + HMe-amd*", "abbreviations": {"HMe-amd": "N,N'-dimethylacetamidine, C4H10N2", "Me-amd": "N,N'-dimethylacetamidinate, C4H9N2"}, "face": "Co(0001)", "about": "Part of a network of reactions for the thermal atomic layer deposition of Co on itself. The slab was cut from the crystal at rev-vdW-DF2's lattice (a = 2.478, c = 4.003 Å), and is 6.0 Å thick, with its lowest 50% of atoms held. It's a magnet in rev-vdW-DF2, with up to 1.7 μB on an atom, and the learned potentials that proposed its structures take no spin. In rev-vdW-DF2's tests of this slab with Cl, CO and an adatom, a finer k-mesh than the energies' moved an energy of adsorption by up to 0.02 eV (1.2%), a wider cell (where the site was the same) by 0.01 eV (0.7%), and more held layers by 0.02 eV (0.9%), where the percentages are of those energies' mean size. r²SCAN+rVV10 makes the clean slab a stronger magnet than rev-vdW-DF2 does (1.80 μB an atom against 1.67), and can stand apart on it: counted from CH₄ and H₂, it puts a C atom 0.67 eV higher, against at most 0.13 on the pure metals without spin.", "method": "Plane-wave PAW DFT in our DFT code. rev-vdW-DF2 made the structures and vibrations, from starts that learned potentials proposed, and r²SCAN+rVV10, optB88-vdW and RPBE are single points on those structures. optB88-vdW is close kin to rev-vdW-DF2, so their agreement shows little, and RPBE has no dispersion, so it binds large fragments too weakly. A star marks what is adsorbed. Each fragment is alone in its cell on a clean face, where a film that grows is crowded and rough. Energies are electronic, with no zero-point energy unless they say so. The slab is Co64, with its lowest 32 atoms held, in a cell of 0.85 nm² by 25 Å, with a dipole correction. Its k-mesh is 2×2 shifted for structures and 3×3 shifted for energies, which are extrapolated from a Gaussian smearing of 0.2 eV. Each energy had a search for lower electronic states. rev-vdW-DF2's also tested for a magnet, and the other methods have spin only where it found one. Wavenumbers are with the slab held still, so by the reduced mass the stretch of a bond to one of its atoms is too low, by up to about half where that atom is much the lighter. Reactants and products are each at their lowest found, and apart, from runs that aren't among those timed here. Atoms count as bonded within 1.22 times the sum of their covalent radii plus 0.1 Å, and hollows of different stacking aren't told apart.", "search": "The learned potential PET-MAD began 64 scans, and refined the lowest. Another learned potential climbed from 32 copies of the lowest tops. DFT tried 3 of the lowest paths, and a lower one may exist. Moves between sites and conformers are taken to be faster than the step. One calculator jumped between all these structures, which is the likely cause of any warning on its trajectory's energy.", "known_errors": ["Against 15 barriers of small molecules on Ru, Rh, Ir and NiAl, derived from measurements (three are those of functionals that match molecular beams, one of them RPBE), the mean absolute error was 0.41 eV (46% of the mean size) in rev-vdW-DF2, 0.50 (55%) in r²SCAN+rVV10, 0.35 (39%) in optB88-vdW and 0.16 (18%) in RPBE. On average rev-vdW-DF2 put the 7 from the gas 0.56 eV (77%) too low, the 5 splittings on the surface 0.29 eV (31%) too low and the 3 recombinations 0.28 eV (22%) too high. In rev-vdW-DF2, 29 differences between them of over 0.2 eV (0.87 on average) were 58% off, and 86% had the right sign. So rev-vdW-DF2 missed our pass mark (0.2 eV and 25%, with differences under 50% off and 85% right in sign). RPBE met it. Trends between faces are barely tested. No measured case had a halogen, a precursor or a large ligand, or was on Mo or a silicide.", "In all 26 whole reactions that were checked against tabulated enthalpies (of metal halides, carbonyls and RuO₄), all four methods put the way from the gaseous precursor to the film too far uphill, by a mean 1.6 to 1.9 eV a molecule (47% to 57% of the mean size). Their spread doesn't show this error, and how it's shared among the steps is unknown.", "A random 162 steps were searched again on PET-MAD alone, about three times as hard and from another seed. In rev-vdW-DF2 its top was over 0.1 eV lower (about 14% of a typical barrier) in 24, and that much higher in 11. Only 10 of the lower ones were converged saddles that lead to the products, and those were at most 0.5 eV lower.", "As a test of the program alone, VASP made r²SCAN+rVV10 single points on the same structures for 1099 steps of smaller fragments without spin. Its barriers differed from our DFT code's by a mean 0.004 eV (0.6% of their mean size), and by at most 0.03."], "outcome": "The top is a saddle that was converged on DFT's forces, with a negative curvature along its mode. DFT relaxations from its two sides gave the structures before and after it. Those could stop at 0.05 eV/Å, so either may be a shelf and no true minimum. It's the highest point of a path of several stages, not all of which DFT followed.", "top_above_the_reactants_eV": {"r²SCAN+rVV10": 2.0, "optB88-vdW": 1.7, "RPBE": 1.98}, "reaction_energy_eV": {"rev-vdW-DF2": 0.42, "r²SCAN+rVV10": 0.46, "optB88-vdW": 0.46, "RPBE": 0.56, "range": "0.14 eV, 29% of their mean size (0.04 eV without RPBE)", "signs": "agree"}, "rates": {"about": "By transition-state theory, at kT/h over the highest in free energy of the top and the two sides, with no tunnelling, diffusion or count of equivalent paths. Where two fragments meet, a constant is per site, and is to be multiplied by both coverages. The adsorbate's atoms vibrate harmonically on a rigid slab, with imaginary modes and those under 50 cm⁻¹ raised to that, which understates the entropy of what is loosely bound.", "°C": [200, 300, 400], "forward": {"rev-vdW-DF2_zero_point_change_to_the_top_eV": -0.15, "rev-vdW-DF2_prefactor_over_the_top_at_300_°C_per_s": "7.0e+12", "log10_rate_constant_per_s": {"rev-vdW-DF2": [-3.0, -0.1, 1.9], "r²SCAN+rVV10": [-6.9, -3.4, -0.9], "optB88-vdW": [-3.8, -0.8, 1.3], "RPBE": [-6.8, -3.3, -0.8], "range": [3.9, 3.3, 2.8], "range_without_RPBE": [3.9, 3.3, 2.8]}}, "backward": {"rev-vdW-DF2_zero_point_change_to_the_top_eV": -0.28, "rev-vdW-DF2_prefactor_over_the_top_at_300_°C_per_s": "1.1e+13", "log10_rate_constant_per_s": {"rev-vdW-DF2": [3.1, 4.9, 6.2], "r²SCAN+rVV10": [-0.5, 1.9, 3.7], "optB88-vdW": [2.7, 4.5, 5.9], "RPBE": [0.8, 3.0, 4.6], "range": [3.6, 3.0, 2.5], "range_without_RPBE": [3.6, 3.0, 2.5]}}}, "in_rev-vdW-DF2": {"apart": {"Co(Me-amd)*": "Co to 3 Co; N to 1 Co (×2)", "H*": "H to 3 Co", "Co*": "Co to 3 Co", "HMe-amd*": "N to 2 Co; C to 1 Co; N to 1 Co"}, "along_the_path": {"before": {"eV_against_the_top_on_the_structures_mesh": -1.52, "parting_Co1–N12_Å": 1.99, "forming_N6–H17_Å": 3.19, "bonded": "Co to 3 Co; N to 1 Co (×2); H to 3 Co"}, "top": {"eV_against_the_top_on_the_structures_mesh": 0.0, "parting_Co1–N12_Å": 1.97, "forming_N6–H17_Å": 1.55, "bonded": "Co to 3 Co; N to 1 Co (×2); C to 1 Co; H to 2 Co"}, "after": {"eV_against_the_top_on_the_structures_mesh": -1.04, "parting_Co1–N12_Å": 1.97, "forming_N6–H17_Å": 1.03, "bonded": "Co to 3 Co; N to 1 Co (×2); C to 1 Co"}}, "at_the_top": {"bonds_to_the_slab_Å": {"Co1–Co(s)": [2.21, 2.26, 2.33], "N6–Co(s)": [1.91], "C7–Co(s)": [2.16], "N12–Co(s)": [2.0], "H17–Co(s)": [1.77, 1.83]}, "own_bonds_Å": {"C2–N6": 1.45, "N6–C7": 1.42, "C7–C8": 1.52, "Co1–N12": 1.97, "C7–N12": 1.44, "N12–C13": 1.47}, "bader_charge_e": -0.45, "bader_charges_e": {"Co1": 0.29, "C2": 0.34, "N6": -1.0, "C7": 0.56, "C8": 0.02, "N12": -1.01, "C13": 0.3}, "work_function_eV": {"clean": 5.21, "with_it": 3.86}, "d_band_centre_of_the_bonded_atoms_when_clean_eV": -1.39, "moment_of_the_cell_μB": {"clean": 106.89, "with_it": 106.94}, "largest_move_of_a_slab_atom_Å": 0.15, "wavenumbers_cm-1": "1070i 76 95 102 122 150 171 174 203 225 228 257 260 270 295 344 363 474 528 578 671 720 862 944 977 1014 1035 1046 1066 1087 1122 1156 1201 1335 1378 1381 1404 1406 1414 1415 1427 1433 2794 2838 2876 2911 2931 2975 2991 2998 3037"}}, "run_times": ["a search for a fragment's poses with the learned potential PET-MAD (80 atoms): 812 s on 16 vCPUs (Intel Xeon).", "a search for a step's saddles with the learned potential PET-MAD (81 atoms): 4,982 s on 16 vCPUs (Intel Xeon).", "rev-vdW-DF2 search for a saddle and its ends in our DFT code, with the learned potential PET-MAD choosing the steps (81 atoms): 4,452 s on 16 vCPUs (AMD EPYC).", "rev-vdW-DF2 relaxation of a slab in our DFT code (64 atoms): 82 s on 16 vCPUs (Intel Xeon).", "rev-vdW-DF2 single point on a slab in our DFT code, with a search for lower electronic states, 3 runs (64 to 81 atoms): 125 to 431 s each on 16 vCPUs (AMD EPYC, Intel Xeon).", "r²SCAN+rVV10 single point on a slab in our DFT code, with a search for lower electronic states, 2 runs (64 to 81 atoms): 301 to 633 s each on 16 vCPUs (AMD EPYC).", "optB88-vdW single point on a slab in our DFT code, with a search for lower electronic states, 2 runs (64 to 81 atoms): 136 to 645 s each on 16 vCPUs (AMD EPYC, Intel Xeon).", "RPBE single point on a slab in our DFT code, with a search for lower electronic states, 2 runs (64 to 81 atoms): 103 to 299 s each on 16 vCPUs (AMD EPYC).", "searches for saddles and their ends with a learned potential, and not DFT (81 atoms): 26 s on one shared H100.", "rev-vdW-DF2 force constants of an adsorbate by finite differences in our DFT code, 3 runs (81 atoms): 870 to 1,751 s each on 16 vCPUs (AMD EPYC, Intel Xeon)."]}